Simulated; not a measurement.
{"formula": "Cu6Sn5", "space_group": "C2/c", "property": "the elastic constants, and the bulk, shear and Young's moduli", "method": {"name": "small strains, starting from the crystal as relaxed in rVV10", "program": "VASP 6.6.1", "run_in": "rVV10", "as_run": ["VASP strained the relaxed crystal, in rVV10."], "in_general": "The cell is strained slightly along each independent direction, its atoms are relaxed, and the elastic constants are read from the stresses, in the ground state's own method and magnetic order. The moduli are Hill's means for a dense polycrystal at 0 K. They say how a perfect crystal gives at first, and nothing of when it yields or breaks. Our DFT code, VASP or ABINIT gives the forces and stresses, and our own scripts fit the constants to them. Outside our DFT code they also relax the atoms, and they correct VASP's stress for its cutoff."}, "notes": ["VASP strained the relaxed crystal, in rVV10."], "values": {"bulk_modulus_in_GPa": 76, "shear_modulus_in_GPa": 32, "Young's_modulus_in_GPa": 84}, "structure": {"cell": {"a": 11.222, "b": 7.442, "c": 10.058, "beta": 98.58}, "sites": [["Cu", "4a", 0, 0, 0], ["Cu", "4e", 0, 0.1599, 0.25], ["Cu", "8f", 0.1018, 0.4711, 0.2043], ["Cu", "8f", 0.1934, 0.0058, 0.8903], ["Sn", "4e", 0, 0.7993, 0.25], ["Sn", "8f", 0.1077, 0.3372, 0.4718], ["Sn", "8f", 0.2132, 0.1533, 0.1429]], "relaxed_in": "rVV10", "starting_structure": "a measured one from the Crystallography Open Database"}, "notes_on_the_results": {"notes": ["Elastic constants in GPa (atoms relaxed under strains of about 2%, x along a and y in the plane of a and b): C₁₁ = 127, C₁₂ = 54.0, C₁₃ = 51.2, C₂₂ = 121, C₂₃ = 54.0, C₃₃ = 116, C₄₄ = 26.3, C₅₅ = 34.5, C₆₆ = 32.1, C₁₅ = −5.9, C₂₅ = 3.9, C₃₅ = −0.7, C₄₆ = −0.5.", "A polycrystal, by Hill's mean: bulk modulus 75.8 GPa, shear modulus 31.9 GPa, Young's modulus 83.9 GPa, Poisson's ratio 0.32."]}, "run_times": {"this_calculation": ["The learned potential PET-OMat, finite-difference Hessian to precondition DFT's relaxation, 8 runs (22 atoms): 13 to 15 s each on 4 vCPUs (AMD EPYC), summing to 1.8 min.", "VASP, rVV10 relaxation in a fixed cell for the elastic constants, 8 runs (22 atoms, 384 k-points): from 54 min (3 steps) to 2.3 h (5 steps) on 32 vCPUs, summing to 12 h.", "Together these used 392 vCPU-hours."]}}